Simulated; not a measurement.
{"conductor": "Rh (fcc)", "boundary": "Σ3 (112)[1-10] symmetric tilt boundary", "disorientation_deg": 60.0, "guest": "Ru", "series": ["The resistance that guests add to the Σ3 (112)[1-10] symmetric tilt boundary of Rh (fcc)", "The resistance that Ru adds to conductors' grain boundaries"], "method": "Landauer transmission at zero bias between two semi-infinite perfect crystals, from plane-wave PAW DFT in our DFT code, in r²SCAN, PBEsol and LAK (the meta-GGA of Lebeda, Aschebrock and Kümmel), all on one structure. The junction's potential comes from a slab of 62 atoms, with about 15 Å or more of each crystal, k-points that span 38 Å or more, a Gaussian smearing of 0.1 eV and no search for lower electronic states. Each crystal's potential comes from a bulk run of its own. The plane waves fade out smoothly around 450 eV in r²SCAN, 360 eV in PBEsol and 570 eV in LAK. The conductance per area, G, is averaged over the electrons' energies at 300 K, with the atoms at rest, and is summed over 1,258 inequivalent k-points in r²SCAN, which the program refined. With G₁ and G₂ the perfect crystals' ballistic conductances, the specific resistance is 1/G − (1/G₁ + 1/G₂)/2, a formula that takes the arriving electrons' directions to be randomised. 1 fΩ m² is 10⁻¹⁵ Ω m². Those sizes and methods are of the cell with 5.65 guests per nm². The clean boundary has the same cutoffs, in its own repeat.", "structure_found_by": "The clean boundary is flat, ordered and at 0 K. 2,551 trials on interatomic potentials, ranked by the learned potential PET-MAD, proposed its forms. r²SCAN relaxed the best in a periodic bicrystal, whose boundaries are about 13 Å apart, and this is the lowest that ended soundly, or the simplest that ties with it. It was then set between two perfect crystals at r²SCAN's lattice, which were held at the offset of that bicrystal's grains, and r²SCAN relaxed the 19 Å between them again, in a slab with about 7 Å or more of each. At 1.41 guests per nm², a learned potential proposed the guest's sites, r²SCAN relaxed 5 of them, and the lowest sound one was taken. Each denser cell starts from that site in a smaller repeat, with no new search, so it needn't be the lowest form at its coverage, and whether it would form wasn't calculated. Every cell was relaxed as a bicrystal with guests at one of its two boundaries, whose grains could part and slide, and then between perfect crystals as the clean one was. The guests are an ordered array, and not a random one. The dilute guest had no moment over 0.1 μB, so no cell has spin.", "tests": "On 15 ordered grain boundaries in 11 conductors, 25 Å of each crystal in the slab changed the resistance by at most 0.5%. Relaxing a region about 10 Å thicker around each of those boundaries changed its resistance by at most 2%. As a second code, SIESTA with TBtrans repeated 200 of our smaller ordered boundaries in PBEsol, on the same structures and by the same formula. Of those, 95 had a guest, and 183 were drawn at random. It gave no result on 2 more. Our DFT code's whole resistance differed from SIESTA's by a median 1.3%, and by at most 20%. In seven null tests, in which the guest was the host's own atom in a shaken supercell, the resistance came within 1.5% of the clean boundary's, and our margin for a real change is twice that. Without the refined run, what the guests add in the main method moved by a median 0.2% of the clean boundary's resistance, and by at most 3%, in 51 cells of 19 cases. A null test at copper's coherent twin was then 3.6% off, so without that run the margin is 7% at a boundary that reflects under a tenth.", "lab_check": "We found no usable measurement of what a known amount of an impurity adds to a boundary's resistance. On elemental metals' clean boundaries this method missed its lab check, as in earlier studies, since real polycrystals resisted up to several times as much.", "the_dilute_site": {"about": "In r²SCAN, PBEsol and RPBE, on r²SCAN's structures, scaled to each method's lattice, at a fixed length and at 0 K. A negative energy favours the boundary over the guest's lowest site in the bulk. In 20 tests, twice the area moved such an energy by about 0.04 eV on average (3 to 6% of the mean size), and by 0.2 eV at most. The lab check above isn't of these energies.", "sort": "in place of Rh", "distance_from_the_boundary's_plane_A": 2.8, "segregation_energy_eV": {"r²SCAN": -0.02, "PBEsol": -0.02, "RPBE": -0.02}}, "by_coverage": [{"guests_per_nm2": 1.41, "guests'_spacing_along_their_rows_and_between_those_A": [8.5, 8.3], "doubts": ["Some of these results are doubtful; see the notes after them."], "results": {"r²SCAN": {"specific_resistance_fOhm_m2": 0.38, "conductance_per_fOhm_m2": 1.231, "perfect_crystal's_ballistic_conductance_per_fOhm_m2": 2.31, "percent_of_channels_reflected": 46.8, "program's_estimate_of_the_k_sum's_error_in_the_conductance_percent": 0.7}, "PBEsol": {"specific_resistance_fOhm_m2": 0.397, "conductance_per_fOhm_m2": 1.2, "perfect_crystal's_ballistic_conductance_per_fOhm_m2": 2.29, "percent_of_channels_reflected": 47.7, "program's_estimate_of_the_k_sum's_error_in_the_conductance_percent": 0.8}, "LAK": {"specific_resistance_fOhm_m2": 0.359, "conductance_per_fOhm_m2": 1.269, "perfect_crystal's_ballistic_conductance_per_fOhm_m2": 2.33, "percent_of_channels_reflected": 45.6, "program's_estimate_of_the_k_sum's_error_in_the_conductance_percent": 0.8}}, "clean_boundary's_specific_resistance_fOhm_m2": {"r²SCAN": 0.368, "PBEsol": 0.385, "LAK": 0.347}, "added_resistance_fOhm_m2": {"r²SCAN": 0.013, "PBEsol": 0.012, "LAK": 0.012}, "added_as_percent_of_the_clean": {"r²SCAN": 3, "PBEsol": 3, "LAK": 3}, "agreement": "All 3 methods with a value have it raise the resistance, by 3%.", "in_r²SCAN": {"guest's_neighbours_within_1.25_times_its_shortest_bonds_A": {"Rh": [2.63, 2.63, 2.63, 2.66, 2.66, 2.66, 2.67, 2.67, 2.69, 2.69, 2.71, 2.71]}, "widening_over_the_clean_boundary_A": -0.01, "grains'_slide_from_the_start_A": 0.0, "largest_change_in_a_distance_under_3.5_A_from_the_start_A": 0.01, "guest's_Bader_charge_e": 0.23}, "notes_on_the_results": {"doubts": ["In r²SCAN and PBEsol and LAK this cell or the clean one lacks the second, refined self-consistent run, so their difference is less sure."]}}, {"guests_per_nm2": 2.83, "guests'_spacing_along_their_rows_and_between_those_A": [5.4, 6.6], "doubts": ["Some of these results are doubtful; see the notes after them."], "results": {"r²SCAN": {"specific_resistance_fOhm_m2": 0.398, "conductance_per_fOhm_m2": 1.204, "perfect_crystal's_ballistic_conductance_per_fOhm_m2": 2.31, "percent_of_channels_reflected": 47.9, "program's_estimate_of_the_k_sum's_error_in_the_conductance_percent": 0.7}, "PBEsol": {"specific_resistance_fOhm_m2": 0.412, "conductance_per_fOhm_m2": 1.181, "perfect_crystal's_ballistic_conductance_per_fOhm_m2": 2.3, "percent_of_channels_reflected": 48.7, "program's_estimate_of_the_k_sum's_error_in_the_conductance_percent": 0.8}, "LAK": {"specific_resistance_fOhm_m2": 0.38, "conductance_per_fOhm_m2": 1.235, "perfect_crystal's_ballistic_conductance_per_fOhm_m2": 2.33, "percent_of_channels_reflected": 47.0, "program's_estimate_of_the_k_sum's_error_in_the_conductance_percent": 0.8}}, "clean_boundary's_specific_resistance_fOhm_m2": {"r²SCAN": 0.368, "PBEsol": 0.385, "LAK": 0.347}, "added_resistance_fOhm_m2": {"r²SCAN": 0.031, "PBEsol": 0.027, "LAK": 0.033}, "added_as_percent_of_the_clean": {"r²SCAN": 8, "PBEsol": 7, "LAK": 10}, "agreement": "All 3 methods with a value have it raise the resistance, by 7% to 10%.", "in_r²SCAN": {"guest's_neighbours_within_1.25_times_its_shortest_bonds_A": {"Rh": [2.62, 2.63, 2.63, 2.65, 2.66, 2.66, 2.69, 2.69, 2.69, 2.69, 2.71, 2.71]}, "widening_over_the_clean_boundary_A": -0.01, "grains'_slide_from_the_start_A": 0.01, "largest_change_in_a_distance_under_3.5_A_from_the_start_A": 0.06, "guest's_Bader_charge_e": 0.23}, "notes_on_the_results": {"doubts": ["In r²SCAN and PBEsol and LAK this cell or the clean one lacks the second, refined self-consistent run, so their difference is less sure."]}}, {"guests_per_nm2": 5.65, "guests'_spacing_along_their_rows_and_between_those_A": [2.7, 6.6], "doubts": ["Some of these results are doubtful; see the notes after them."], "results": {"r²SCAN": {"specific_resistance_fOhm_m2": 0.43, "conductance_per_fOhm_m2": 1.16, "perfect_crystal's_ballistic_conductance_per_fOhm_m2": 2.32, "percent_of_channels_reflected": 49.9, "program's_estimate_of_the_k_sum's_error_in_the_conductance_percent": 0.8}, "PBEsol": {"specific_resistance_fOhm_m2": 0.444, "conductance_per_fOhm_m2": 1.138, "perfect_crystal's_ballistic_conductance_per_fOhm_m2": 2.3, "percent_of_channels_reflected": 50.5, "program's_estimate_of_the_k_sum's_error_in_the_conductance_percent": 0.8}, "LAK": {"specific_resistance_fOhm_m2": 0.414, "conductance_per_fOhm_m2": 1.187, "perfect_crystal's_ballistic_conductance_per_fOhm_m2": 2.33, "percent_of_channels_reflected": 49.1, "program's_estimate_of_the_k_sum's_error_in_the_conductance_percent": 0.7}}, "clean_boundary's_specific_resistance_fOhm_m2": {"r²SCAN": 0.368, "PBEsol": 0.385, "LAK": 0.347}, "added_resistance_fOhm_m2": {"r²SCAN": 0.062, "PBEsol": 0.059, "LAK": 0.066}, "added_as_percent_of_the_clean": {"r²SCAN": 17, "PBEsol": 15, "LAK": 19}, "agreement": "All 3 methods with a value have it raise the resistance, by 15% to 19%.", "in_r²SCAN": {"guest's_neighbours_within_1.25_times_its_shortest_bonds_A": {"Rh": [2.61, 2.63, 2.63, 2.66, 2.66, 2.66, 2.69, 2.69, 2.7, 2.7], "Ru": [2.69, 2.69]}, "widening_over_the_clean_boundary_A": -0.02, "grains'_slide_from_the_start_A": 0.03, "largest_change_in_a_distance_under_3.5_A_from_the_start_A": 0.04, "guest's_Bader_charge_e": 0.2}, "notes_on_the_results": {"doubts": ["In r²SCAN and PBEsol and LAK this cell or the clean one lacks the second, refined self-consistent run, so their difference is less sure."]}}], "the_boundary": {"about": "In r²SCAN, for the clean boundary in the periodic bicrystal. A bond joins atoms within 3.24 Å. An atom is disturbed if its neighbours lie, as a root mean square, over a tenth of the shortest bond from their places in either grain.", "lattice_constants_A": [3.801, 3.801, 3.801], "energy_J_m2": 0.969, "excess_volume_A3_per_A2": 0.21, "repeat's_area_A2": 17.7, "the_boundary's_plane_is": "a glide plane", "disturbed_atoms_per_nm2": 33.9, "net_bonds_missing_per_nm2": 22.6, "shortest_distances_A": {"bicrystal": {"Rh–Rh": 2.59}, "bulk": {"Rh–Rh": 2.69}}}, "structure_at_5.65_guests_per_nm2": {"guest's_place_among_the_atoms_between_counted_from_0": 8, "repeat_in_the_plane_A": [[2.6874, 0.0, 0.0], [0.0, 6.5829, 0.0]], "lower_crystal": {"fills_the_heights_below_A": 3.212, "vectors_A": [[-2.6874, 0.0, 0.0], [0.0, -6.5829, 0.0], [1.3437, -2.1943, 0.7758]], "atoms_A": [["Rh", 2.014, 6.031, 5.927]]}, "atoms_between_A": [["Rh", 0.67, 6.03, 3.619], ["Rh", 2.014, 3.835, 4.367], ["Rh", 0.67, 1.638, 5.141], ["Rh", 2.014, 6.033, 5.961], ["Rh", 0.67, 3.828, 6.682], ["Rh", 2.014, 1.647, 7.498], ["Rh", 0.67, 6.062, 8.291], ["Rh", 2.014, 3.835, 8.981], ["Ru", 0.67, 1.65, 9.824], ["Rh", 2.014, 6.09, 10.633], ["Rh", 0.67, 3.84, 11.245], ["Rh", 2.014, 1.739, 12.08], ["Rh", 2.014, 4.967, 13.138], ["Rh", 0.67, 0.51, 13.935], ["Rh", 2.014, 2.736, 14.591], ["Rh", 0.67, 4.9, 15.423], ["Rh", 2.013, 0.528, 16.23], ["Rh", 0.67, 2.717, 16.951], ["Rh", 2.013, 4.906, 17.755], ["Rh", 0.67, 0.514, 18.532], ["Rh", 2.014, 2.712, 19.279], ["Rh", 0.67, 4.903, 20.078], ["Rh", 2.014, 0.516, 20.856], ["Rh", 0.67, 2.711, 21.612]], "upper_crystal": {"fills_the_heights_above_A": 22.013, "vectors_A": [[2.6874, 0.0, 0.0], [0.0, 6.5829, 0.0], [-1.3437, 2.1943, 0.7758]], "atoms_A": [["Rh", 2.014, 2.713, 19.298]]}}, "notes_on_the_results": {"doubts": ["In r²SCAN the guest hardly binds to this boundary, if at all, so it wouldn't gather there. Its site lies 2.8 Å from the plane, inside a grain."]}, "run_times": ["r²SCAN relaxation between two leads, in our DFT code, 2 runs (42 atoms): 49 to 111 s each on 16 vCPUs (AMD EPYC, Intel Xeon 6975P-C).", "r²SCAN relaxation of a bicrystal and its third vector, in our DFT code (128 atoms): 14 s on one H100.", "r²SCAN relaxation of a bicrystal and its third vector, in our DFT code (128 atoms): 56 s on 32 vCPUs (Intel Xeon).", "r²SCAN relaxation between two leads, in our DFT code, 2 runs (84 to 168 atoms): 154 to 595 s each on 32 vCPUs (AMD EPYC 9755).", "r²SCAN transmission in our DFT code, 2 runs (124 to 248 atoms): 4,280 to 5,734 s each on 32 vCPUs (AMD EPYC 9755, Intel Xeon).", "PBEsol transmission in our DFT code, 2 runs (124 to 248 atoms): 1,558 to 4,890 s each on 32 vCPUs (AMD EPYC, AMD EPYC 9755).", "LAK transmission in our DFT code, in which at least one calculation stopped for want of memory (248 atoms): 1,211 s on 32 vCPUs (Intel Xeon).", "LAK transmission in our DFT code (248 atoms): 311 s on one H100.", "r²SCAN transmission in our DFT code, 2 runs (62 atoms): 545 to 2,492 s each on 16 vCPUs (Intel Xeon, Intel Xeon 6975P-C).", "PBEsol transmission in our DFT code, 2 runs (62 atoms): 543 to 1,354 s each on 16 vCPUs (AMD EPYC 9755, Intel Xeon 6975P-C).", "LAK transmission in our DFT code, 2 runs (62 atoms): 691 to 1,420 s each on 16 vCPUs (Intel Xeon, Intel Xeon 6975P-C).", "r²SCAN relaxation of a bicrystal and its third vector, in our DFT code, 4 runs (32 to 64 atoms): 22 to 187 s each on 16 vCPUs (Intel Xeon, Intel Xeon 6975P-C).", "LAK transmission in our DFT code (124 atoms): 1,811 s on 32 vCPUs (AMD EPYC 9755)."]}